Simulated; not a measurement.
{"formula": "K3TlNp2Te6", "space_group": "C2/m", "property": "electric field gradients and quadrupole couplings", "method": {"name": "r²SCAN+rVV10", "program": "dft", "known_error": "In our tests on 74 crystals, none a known magnet or with a U, 83 quadrupole couplings lay typically 10% from the measured ones, but small ones can be far off, and in four salts with nearly degenerate d orbitals Fe's Mössbauer splittings were mostly 1.6 to 3 times too large."}, "notes": ["The gradients are for atoms at rest. Vzz is the tensor's principal value of largest size. A coupling is the size of eQVzz/h, for the isotope's tabulated quadrupole moment Q (Stone, IAEA, INDC(NDS)-0833, 2021). A site's number counts its element's sites in the structure's order.", "Spin–orbit coupling is left out, which can move the gradients at and beside Tl, Np and Te. In our tests it moved some heavy elements' by next to nothing, and Bi's in Bi₂Se₃ by over half.", "We haven't compared a gradient at Tl with measurement, so the known error doesn't cover it.", "The gradients are those of the magnetic state, whose order, uneven filling of the orbitals or slight distortion can give a site a gradient or an asymmetry that the structure's symmetry forbids. Where it makes a site's atoms differ, the largest is given. An NQR line leaves out the hyperfine field of that order, which would split it.", "The remaining notes are on the crystal's structure and ground state.", "A partly filled 5f shell has several states in r²SCAN, and a calculation can end in one that is up to 0.1 eV per atom above the lowest, with another gap and another ranking of the magnetic orders. In our tests, r²SCAN's volumes for metals with moments on uranium, plutonium or americium ran from 6% too small to 15% too large.", "The ground state's moments on neptunium are the spins alone, without the orbital moments that spin–orbit coupling brings. The real moments on neptunium, and their order, may be quite different, and in many such metals they vanish.", "DFT can miss strong correlation in the 5f bands of neptunium, so the real states at the Fermi level may be quite different.", "The ground state's band edges weren't searched for again with spin–orbit coupling, so its gap with that may be too wide. The ground state's two gaps alone don't show whether spin–orbit coupling has inverted the bands.", "r²SCAN+rVV10 can give a metal moments that are too large, or that the real one lacks, and can choose the wrong order."], "caution": "Some of these results are doubtful; see the notes after them.", "structure": {"cell": {"a": 7.955, "b": 13.763, "c": 8.493, "beta": 108.15}, "sites": [["K", "2a", 0, 0, 0], ["K", "4g", 0, 0.3436, 0], ["Tl", "2d", 0, 0.5, 0.5], ["Np", "4h", 0, 0.1679, 0.5], ["Te", "4i", 0.2139, 0, 0.7119], ["Te", "8j", 0.2483, 0.1787, 0.2836]], "relaxed_in": "r²SCAN+rVV10", "starting_structure": "a calculated one from the Alexandria database"}, "values": {"sites": {"K1": {"Vzz_1e21_V_per_m2": -1.46, "asymmetry": 0.19, "Vzz_axis": "at 16° to its shortest bond (to Te)", "isotope": "39K", "quadrupole_coupling_size_MHz": 2.12, "highest_NQR_line_MHz": 1.07}, "K2": {"Vzz_1e21_V_per_m2": -1.01, "asymmetry": 0.4, "Vzz_axis": "at 42° to its shortest bond (to Te)", "isotope": "39K", "quadrupole_coupling_size_MHz": 1.47, "highest_NQR_line_MHz": 0.754}, "Tl": {"Vzz_1e21_V_per_m2": -1.1, "asymmetry": 0.92}, "Np": {"Vzz_1e21_V_per_m2": null}, "Te1": {"Vzz_1e21_V_per_m2": -8.53, "asymmetry": 0.46}, "Te2": {"Vzz_1e21_V_per_m2": -8.98, "asymmetry": 0.47}}}, "ground_state": {"method": "r²SCAN+rVV10", "program": "dft", "energy_above_hull_meV_per_atom": 36, "magnetic_order": "antiferromagnetic", "kind_of_order_is_decided_in_this_method": false}, "notes_on_the_results": {"notes": ["In 10²¹ V/m², Vzz comes out as −1.16 (asymmetry 0.90) at Np. That isn't given as a value, since the f shell may be partly filled, and this calculation can't be relied on for which of its orbitals are filled.", "At Tl, Te1 and Te2, a coarser mesh of k-points may change the gradient by up to a quarter, or by 0.04 × 10²¹ V/m² where it is small.", "Where the asymmetry is near 1, Vzz's sign and axis say little.", "The remaining notes are on the crystal's structure and ground state.", "The magnetic order is undecided, since the lowest states are too close to rank with confidence."]}, "run_times": {"this_property": ["r²SCAN+rVV10 single point with electric field gradients, 2 runs (24 atoms, spin-polarised): 5.0 min (147 k-points) and 5.8 min (216 k-points) on 16 vCPUs (AMD EPYC)."]}}